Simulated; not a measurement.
{"formula": "YCuOSe", "space_group": "P4/nmm", "property": "point defect", "of": {"defect": "F on Se's site"}, "method": {"name": "r²SCAN supercell at one k-point, searched from several starting structures in PBEsol, corrected for its size, and set against HSE06's band edges", "program": "VASP 6.6.1, with our DFT code for the band edges and the permittivity, and pydefect 0.10.1 for the correction"}, "notes": ["Charges from +1 to −1 were calculated, in a supercell of 64 atoms whose images lie 11.0 Å apart. There, at one mean-value k-point, away from Γ, VASP relaxed eleven defect structures with PBEsol, and then, with r²SCAN, the best at each charge that the defect held. A relaxation stops, often at its first step in the second functional, once it is predicted to gain under 4 meV more in the first or 8 meV in the second, and that gain is counted. One that runs out of steps may have up to 50 meV left. The size correction (after Kumagai and Oba) uses a static permittivity of 14 to 21 by axis.", "F₂ and O₂ are taken as no richer than at 1000 K and 1 bar, and all else is at 0 K.", "The remaining notes are on the crystal's structure and ground state.", "r²SCAN puts Cu's and Ag's filled d levels too high, so such a compound's gap is typically 0.6 to 1.1 eV too narrow, and can close."], "caution": "Some of these results are doubtful; see the notes after them.", "structure": {"origin_choice": 2, "cell": {"a": 3.872, "c": 8.737}, "sites": [["Y", "2c", 0.25, 0.25, 0.3723], ["Cu", "2a", 0.75, 0.25, 0], ["O", "2b", 0.75, 0.25, 0.5], ["Se", "2c", 0.25, 0.25, 0.8185]], "relaxed_in": "r²SCAN", "starting_structure": "a calculated one from the Materials Cloud three-dimensional crystals database, as copied in the data set Massive Atomic Diversity"}, "values": {"host_band_gap_eV": 2.43, "stable_charges": [1, -1], "further_charges_may_be_stable": true, "transition_levels": [{"charges": "+1/-1", "above_valence_band_eV": 1.09, "below_conduction_band_eV": 1.33}], "formation_energy_with_fermi_level_at_valence_band_top_eV": {"+1": 1.47, "-1": 3.66}, "formation_energy_with_fermi_level_in_mid_gap_eV": 2.45, "growth_for_these_energies": {"favours_the_defect": "most", "chemical_potentials_from_elements_at_0_K_eV": {"F": -4.32, "Se": -0.48}, "in_equilibrium_with": ["the phases into which the crystal would decompose, in its place", "elemental Cu", "solid Cu₃Se₂ from the Materials Project", "solid Y₂O₂Se from the Materials Project", "solid YOF from the Materials Project"]}}, "ground_state": {"method": "r²SCAN", "program": "our DFT code", "energy_above_hull_meV_per_atom": 13, "magnetic_order": "none"}, "notes_on_the_results": {"notes": ["Aligned by the mean electrostatic potential, HSE06's valence-band top lies 0.61 eV below r²SCAN's, and its conduction-band bottom 0.06 eV above r²SCAN's, whose gap is 1.77 eV with the supercell's settings. Unless it is said below, a deep level stays put while those edges move, so its depth changes by that edge's shift.", "The level (+1/−1) takes more than one electron at once, but there the charge 0 lies 0.06 eV higher, so near that a negative U isn't shown.", "At a charge of +1, it has 2 Y at 2.38 Å and 1 O at 2.63 Å, where Se had 4 Cu at 2.50 Å and 4 Y at 3.20 Å (of which 2 Y are now 3.59 Å away and 4 Cu are now 2.95 to 4.03 Å away), and lies 1.0 Å off the site. At a charge of −1, it has 2 Y at 2.29 Å, 1 Cu at 2.43 Å and 1 O at 2.54 Å, where Se had 4 Cu at 2.50 Å and 4 Y at 3.20 Å (of which 2 Y are now 3.72 Å away and 3 Cu are now 3.21 to 3.30 Å away), and lies 1.2 Å off the site, and one Cu atom has moved 1.1 Å off its site.", "These energies put the crystal 13 meV per atom above its competing phases of other formulas, which is within the functional's error, so it is taken as level with them, which narrows the chemical potentials' range or fixes them.", "At a charge of +1 the defect can capture an electron from the conduction-band bottom, which frees 1.27 eV. Its luminescence isn't settled, since its level (+1/0) turns on whether one of its orbitals moves with a band edge, which is in doubt, so these numbers are only for information. The atoms then rearrange, by 15.0 amu^½ Å in mass-weighted distance, and give 1.16 eV to phonons, so the emission peaks at 0.11 eV. Of that relaxation, 0.14 eV is the correction for the cell's size, mostly for the ions' polarisation beyond it. The motion and its forces are only those within the cell. An atom moves by 1.5 Å or more, so that distance is too long if a like site lies nearer. By the forces that set off that motion, the phonons' mean energy is 7 meV, and so the Huang–Rhys factor is 165. That makes the band 0.21 eV wide at half its height in the cold, and 0.58 eV at 300 K. The two states' parabolas cross 0.00 eV up, which is the classical barrier to capture without light. Any error in HSE06's gap passes into these energies. This capture is at the level (+1/0), 1.16 eV above the valence-band top and 1.27 eV below the conduction-band bottom. That isn't among the levels above, since the state at a charge of 0 misses being stable by 0.06 eV where it comes nearest. In that state, with one unpaired electron and 53% of the atoms' spin on four Cu and two Se, it has 1 Cu at 2.26 Å, 2 Y at 2.36 Å and 1 O at 2.61 Å, where Se had 4 Cu at 2.50 Å and 4 Y at 3.20 Å (of which 2 Y are now 3.73 Å away and 3 Cu are now 3.29 to 3.38 Å away), and lies 1.1 Å off the site, and one Cu atom has moved 1.0 Å off its site.", "These numbers aren't settled, and are only for information. With the Fermi level at the valence-band top, the formation energy came out at 2.63 eV at a charge of 0.", "Only the nearest neighbours are listed, so longer bonds may be left out. HSE06 often makes so wide a gap too narrow, by a few tenths of an eV or, in the widest, by over 2 eV, so levels may lie further from one edge or both than is given, and one just inside the true gap may be missed. The edges' error also passes into the formation energies of charged states, and of those with a shallow or localised carrier."], "on_the_method": {"known_error": "Twenty donors' levels were 0.15 eV from measured ones on average, but the seven deeper than 0.1 eV were 0.4 off and the worst 1.4; formation energies were 0.5 eV off for Schottky and Frenkel pairs, nearly all in halides, and a like calculation of neutral oxygen vacancies was 0.8 eV off."}}, "run_times": {"this_property": ["Our DFT code, r²SCAN single point (8 atoms, 72 k-points): 7 s on 4 vCPUs (AMD EPYC).", "Our DFT code, HSE06 single point with band energies (8 atoms, 72 k-points, bands at 1 k-point): 24 s on 16 vCPUs (AMD EPYC).", "Our DFT code, r²SCAN single point with band energies (8 atoms, 128 k-points, bands at 4 k-points): 8 s on 4 vCPUs (AMD EPYC).", "Our DFT code, r²SCAN DFPT Γ-point phonons, permittivity and Born charges with their ground state (8 atoms, 100 k-points, further k-points of its own for the field's response): 24 s on 16 vCPUs (AMD EPYC).", "pydefect, finite-size charge corrections, 11 runs: 2 to 3 s each on 4 vCPUs (AMD EPYC), summing to 26 s.", "Its runs, timed or not, include those on the perfect crystal, and any on an element, but not those behind its hull of competing phases."]}}